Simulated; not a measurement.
{"series": "recombinative desorption, as the site changes (reaction: H* + H* → H₂(g); crystal: Si; face: (001)-2×1; cover of the other sites: H; site's atoms: Si and Ge)", "what_changes": "the site", "about": "These values are gathered from the members' own records, and the series may have further members that aren't given here. A pair of members is compared in the methods that have both. The methods disagree on it if two put it in opposite orders, each by more than any stated margin, and it's otherwise too close to tell if one is within that margin. Signs are counted likewise. A percentage is null where the mean size is within the margin. Agreement between methods doesn't show that they're right.", "quantities": [{"quantity": "the barrier from the lowest earlier minimum on the surface to the saddle, in eV", "methods_and_checks": [{"for": ["at facing atoms of two dimer rows (Si–H and Ge–H)", "at the two atoms of one dimer (Si–H and Ge–H)", "with both atoms from the first of two neighbouring top atoms that aren't dimerised (SiH–H and GeH–H)", "with one atom from each of two neighbouring top atoms that aren't dimerised (SiH–H and GeH–H)"], "about": "Plane-wave PAW DFT on slabs in the DFT code, with no zero-point terms. A learned potential proposed the structures, r²SCAN+rVV10 converged them, and any other method is a single point on those. This sort of step missed our check against measurements. Against 6 measured barriers to the desorption of H₂ from Si, Ge and diamond, and of HCl and HBr from Ge, with zero-point terms added and the lowest of our mechanisms for each, r²SCAN+rVV10 was off by 0.33 eV on average (15% of their mean size), and too high in 4. On the same structures the error was 0.34 eV (15%) in HSE06-D3(BJ), 0.43 eV (19%) in rev-vdW-DF2, 0.49 eV (21%) in RPBE. Of 8 differences over 0.3 eV between those cases, r²SCAN+rVV10 had the right sign in 8, and was off by 0.63 eV (39%) on average. Most of the references rest on desorption peaks with an assumed prefactor, and are uncertain by about 15%. The largest misses, on diamond, are each for one mechanism. RPBE has no dispersion term, so can put a state that dispersion binds, as it does a large adsorbed molecule, far too high. The methods' agreement is therefore also counted without it. A value “on a cluster” is a hybrid's on the slab, corrected to the named method on a cluster that is cut from it, and so isn't independent of that hybrid's."}, {"for": ["at neighbouring atoms of two dimers in one row (Si–H and Ge–H)"], "about": "Plane-wave PAW DFT on slabs in the DFT code, with no zero-point terms. A learned potential proposed the structures, r²SCAN+rVV10 converged them, and any other method is a single point on those. This sort of step missed our check against measurements. Against 6 measured barriers to the desorption of H₂ from Si, Ge and diamond, and of HCl and HBr from Ge, with zero-point terms added and the lowest of our mechanisms for each, r²SCAN+rVV10 was off by 0.33 eV on average (15% of their mean size), and too high in 4. On the same structures the error was 0.34 eV (15%) in HSE06-D3(BJ), 0.43 eV (19%) in rev-vdW-DF2, 0.49 eV (21%) in RPBE. Of 8 differences over 0.3 eV between those cases, r²SCAN+rVV10 had the right sign in 8, and was off by 0.63 eV (39%) on average. Most of the references rest on desorption peaks with an assumed prefactor, and are uncertain by about 15%. The largest misses, on diamond, are each for one mechanism. RPBE has no dispersion term, so can put a state that dispersion binds, as it does a large adsorbed molecule, far too high. The methods' agreement is therefore also counted without it."}], "members": [{"member": "at facing atoms of two dimer rows (Si–H and Ge–H)", "note": "Its own record lists a doubt.", "r²SCAN+rVV10": 2.34, "CCSD(T) on a cluster": 2.68, "HSE06-D3(BJ)": 2.36, "rev-vdW-DF2": 2.03, "RPBE": 2.11, "ωB97M-V on a cluster": 2.98}, {"member": "at neighbouring atoms of two dimers in one row (Si–H and Ge–H)", "r²SCAN+rVV10": 2.01, "HSE06-D3(BJ)": 2.02, "rev-vdW-DF2": 1.72, "RPBE": 1.76}, {"member": "at the two atoms of one dimer (Si–H and Ge–H)", "note": "Its own record lists a doubt.", "r²SCAN+rVV10": 2.28, "CCSD(T) on a cluster": 2.54, "HSE06-D3(BJ)": 2.28, "rev-vdW-DF2": 2.07, "RPBE": 2.09, "ωB97M-V": 2.53}, {"member": "with both atoms from the first of two neighbouring top atoms that aren't dimerised (SiH–H and GeH–H)", "note": "Its own record lists a doubt.", "r²SCAN+rVV10": 1.96, "CCSD(T) on a cluster": 2.12, "HSE06-D3(BJ)": 1.98, "rev-vdW-DF2": 1.85, "RPBE": 1.89, "ωB97M-V": 2.05}, {"member": "with one atom from each of two neighbouring top atoms that aren't dimerised (SiH–H and GeH–H)", "r²SCAN+rVV10": 2.39, "CCSD(T) on a cluster": 2.65, "HSE06-D3(BJ)": 2.37, "rev-vdW-DF2": 2.23, "RPBE": 2.22, "ωB97M-V": 2.62}], "agreement": {"margin": 0.03, "all methods but CCSD(T) on a cluster and RPBE and ωB97M-V on a cluster": {"on_each_member's_sign": {"agree": 5, "disagree": 0}, "on_each_pair's_order": {"agree": 7, "disagree": 2, "too_close_to_tell": 1}}, "all methods": {"on_each_member's_sign": {"agree": 5, "disagree": 0}, "on_each_pair's_order": {"agree": 7, "disagree": 2, "too_close_to_tell": 1}}, "HSE06-D3(BJ) against r²SCAN+rVV10": {"on_each_member's_sign": {"agree": 5, "disagree": 0}, "on_each_pair's_order": {"agree": 9, "disagree": 0, "too_close_to_tell": 1}, "mean_difference": 0.006, "mean_absolute_difference_as_percent_of_the_mean_size": 0.6, "mean_absolute_difference_in_changes_between_members_as_percent_of_their_mean_size": 8.4}, "rev-vdW-DF2 against r²SCAN+rVV10": {"on_each_member's_sign": {"agree": 5, "disagree": 0}, "on_each_pair's_order": {"agree": 8, "disagree": 2}, "mean_difference": -0.216, "mean_absolute_difference_as_percent_of_the_mean_size": 9.8, "mean_absolute_difference_in_changes_between_members_as_percent_of_their_mean_size": 44.5}, "ωB97M-V against r²SCAN+rVV10": {"on_each_member's_sign": {"agree": 3, "disagree": 0}, "on_each_pair's_order": {"agree": 3, "disagree": 0}, "mean_difference": 0.19, "mean_absolute_difference_as_percent_of_the_mean_size": 8.6, "mean_absolute_difference_in_changes_between_members_as_percent_of_their_mean_size": 37.2}, "RPBE against r²SCAN+rVV10": {"on_each_member's_sign": {"agree": 5, "disagree": 0}, "on_each_pair's_order": {"agree": 8, "disagree": 1, "too_close_to_tell": 1}, "mean_difference": -0.182, "mean_absolute_difference_as_percent_of_the_mean_size": 8.3, "mean_absolute_difference_in_changes_between_members_as_percent_of_their_mean_size": 35.3}, "CCSD(T) on a cluster against r²SCAN+rVV10": {"on_each_member's_sign": {"agree": 4, "disagree": 0}, "on_each_pair's_order": {"agree": 5, "disagree": 0, "too_close_to_tell": 1}, "mean_difference": 0.255, "mean_absolute_difference_as_percent_of_the_mean_size": 11.4, "mean_absolute_difference_in_changes_between_members_as_percent_of_their_mean_size": 40.0}}}, {"quantity": "the largest rise on the whole way from the reactants to the products, any desorption included, in eV", "methods_and_checks": [{"for": ["at facing atoms of two dimer rows (Si–H and Ge–H)", "at the two atoms of one dimer (Si–H and Ge–H)", "with both atoms from the first of two neighbouring top atoms that aren't dimerised (SiH–H and GeH–H)", "with one atom from each of two neighbouring top atoms that aren't dimerised (SiH–H and GeH–H)"], "about": "Plane-wave PAW DFT on slabs in the DFT code, with no zero-point terms. A learned potential proposed the structures, r²SCAN+rVV10 converged them, and any other method is a single point on those. This sort of step missed our check against measurements. Against 6 measured barriers to the desorption of H₂ from Si, Ge and diamond, and of HCl and HBr from Ge, with zero-point terms added and the lowest of our mechanisms for each, r²SCAN+rVV10 was off by 0.33 eV on average (15% of their mean size), and too high in 4. On the same structures the error was 0.34 eV (15%) in HSE06-D3(BJ), 0.43 eV (19%) in rev-vdW-DF2, 0.49 eV (21%) in RPBE. Of 8 differences over 0.3 eV between those cases, r²SCAN+rVV10 had the right sign in 8, and was off by 0.63 eV (39%) on average. Most of the references rest on desorption peaks with an assumed prefactor, and are uncertain by about 15%. The largest misses, on diamond, are each for one mechanism. RPBE has no dispersion term, so can put a state that dispersion binds, as it does a large adsorbed molecule, far too high. The methods' agreement is therefore also counted without it. A value “on a cluster” is a hybrid's on the slab, corrected to the named method on a cluster that is cut from it, and so isn't independent of that hybrid's."}, {"for": ["at neighbouring atoms of two dimers in one row (Si–H and Ge–H)"], "about": "Plane-wave PAW DFT on slabs in the DFT code, with no zero-point terms. A learned potential proposed the structures, r²SCAN+rVV10 converged them, and any other method is a single point on those. This sort of step missed our check against measurements. Against 6 measured barriers to the desorption of H₂ from Si, Ge and diamond, and of HCl and HBr from Ge, with zero-point terms added and the lowest of our mechanisms for each, r²SCAN+rVV10 was off by 0.33 eV on average (15% of their mean size), and too high in 4. On the same structures the error was 0.34 eV (15%) in HSE06-D3(BJ), 0.43 eV (19%) in rev-vdW-DF2, 0.49 eV (21%) in RPBE. Of 8 differences over 0.3 eV between those cases, r²SCAN+rVV10 had the right sign in 8, and was off by 0.63 eV (39%) on average. Most of the references rest on desorption peaks with an assumed prefactor, and are uncertain by about 15%. The largest misses, on diamond, are each for one mechanism. RPBE has no dispersion term, so can put a state that dispersion binds, as it does a large adsorbed molecule, far too high. The methods' agreement is therefore also counted without it."}], "members": [{"member": "at facing atoms of two dimer rows (Si–H and Ge–H)", "note": "Its own record lists a doubt.", "r²SCAN+rVV10": 2.34, "CCSD(T) on a cluster": 2.68, "HSE06-D3(BJ)": 2.36, "rev-vdW-DF2": 2.03, "RPBE": 2.11, "ωB97M-V on a cluster": 2.98}, {"member": "at neighbouring atoms of two dimers in one row (Si–H and Ge–H)", "r²SCAN+rVV10": 2.01, "HSE06-D3(BJ)": 2.05, "rev-vdW-DF2": 1.89, "RPBE": 1.76}, {"member": "at the two atoms of one dimer (Si–H and Ge–H)", "note": "Its own record lists a doubt.", "r²SCAN+rVV10": 2.28, "CCSD(T) on a cluster": 2.54, "HSE06-D3(BJ)": 2.28, "rev-vdW-DF2": 2.07, "RPBE": 2.09, "ωB97M-V": 2.53}, {"member": "with both atoms from the first of two neighbouring top atoms that aren't dimerised (SiH–H and GeH–H)", "note": "Its own record lists a doubt.", "r²SCAN+rVV10": 1.96, "CCSD(T) on a cluster": 2.12, "HSE06-D3(BJ)": 1.98, "rev-vdW-DF2": 1.85, "RPBE": 1.89, "ωB97M-V": 2.05}, {"member": "with one atom from each of two neighbouring top atoms that aren't dimerised (SiH–H and GeH–H)", "r²SCAN+rVV10": 2.39, "CCSD(T) on a cluster": 2.65, "HSE06-D3(BJ)": 2.37, "rev-vdW-DF2": 2.23, "RPBE": 2.22, "ωB97M-V": 2.62}], "agreement": {"margin": 0.03, "all methods but CCSD(T) on a cluster and RPBE and ωB97M-V on a cluster": {"on_each_member's_sign": {"agree": 5, "disagree": 0}, "on_each_pair's_order": {"agree": 8, "disagree": 1, "too_close_to_tell": 1}}, "all methods": {"on_each_member's_sign": {"agree": 5, "disagree": 0}, "on_each_pair's_order": {"agree": 7, "disagree": 2, "too_close_to_tell": 1}}, "HSE06-D3(BJ) against r²SCAN+rVV10": {"on_each_member's_sign": {"agree": 5, "disagree": 0}, "on_each_pair's_order": {"agree": 9, "disagree": 0, "too_close_to_tell": 1}, "mean_difference": 0.012, "mean_absolute_difference_as_percent_of_the_mean_size": 0.9, "mean_absolute_difference_in_changes_between_members_as_percent_of_their_mean_size": 11.8}, "rev-vdW-DF2 against r²SCAN+rVV10": {"on_each_member's_sign": {"agree": 5, "disagree": 0}, "on_each_pair's_order": {"agree": 9, "disagree": 1}, "mean_difference": -0.182, "mean_absolute_difference_as_percent_of_the_mean_size": 8.3, "mean_absolute_difference_in_changes_between_members_as_percent_of_their_mean_size": 41.2}, "ωB97M-V against r²SCAN+rVV10": {"on_each_member's_sign": {"agree": 3, "disagree": 0}, "on_each_pair's_order": {"agree": 3, "disagree": 0}, "mean_difference": 0.19, "mean_absolute_difference_as_percent_of_the_mean_size": 8.6, "mean_absolute_difference_in_changes_between_members_as_percent_of_their_mean_size": 37.2}, "RPBE against r²SCAN+rVV10": {"on_each_member's_sign": {"agree": 5, "disagree": 0}, "on_each_pair's_order": {"agree": 8, "disagree": 1, "too_close_to_tell": 1}, "mean_difference": -0.182, "mean_absolute_difference_as_percent_of_the_mean_size": 8.3, "mean_absolute_difference_in_changes_between_members_as_percent_of_their_mean_size": 35.3}, "CCSD(T) on a cluster against r²SCAN+rVV10": {"on_each_member's_sign": {"agree": 4, "disagree": 0}, "on_each_pair's_order": {"agree": 5, "disagree": 0, "too_close_to_tell": 1}, "mean_difference": 0.255, "mean_absolute_difference_as_percent_of_the_mean_size": 11.4, "mean_absolute_difference_in_changes_between_members_as_percent_of_their_mean_size": 40.0}}}, {"quantity": "the reaction energy, in eV", "methods_and_checks": [{"for": ["at facing atoms of two dimer rows (Si–H and Ge–H)", "at the two atoms of one dimer (Si–H and Ge–H)", "with both atoms from the first of two neighbouring top atoms that aren't dimerised (SiH–H and GeH–H)", "with one atom from each of two neighbouring top atoms that aren't dimerised (SiH–H and GeH–H)"], "about": "Plane-wave PAW DFT on slabs in the DFT code, with no zero-point terms. A learned potential proposed the structures, r²SCAN+rVV10 converged them, and any other method is a single point on those. This sort of step missed our check against measurements. Against 6 measured barriers to the desorption of H₂ from Si, Ge and diamond, and of HCl and HBr from Ge, with zero-point terms added and the lowest of our mechanisms for each, r²SCAN+rVV10 was off by 0.33 eV on average (15% of their mean size), and too high in 4. On the same structures the error was 0.34 eV (15%) in HSE06-D3(BJ), 0.43 eV (19%) in rev-vdW-DF2, 0.49 eV (21%) in RPBE. Of 8 differences over 0.3 eV between those cases, r²SCAN+rVV10 had the right sign in 8, and was off by 0.63 eV (39%) on average. Most of the references rest on desorption peaks with an assumed prefactor, and are uncertain by about 15%. The largest misses, on diamond, are each for one mechanism. RPBE has no dispersion term, so can put a state that dispersion binds, as it does a large adsorbed molecule, far too high. The methods' agreement is therefore also counted without it. A value “on a cluster” is a hybrid's on the slab, corrected to the named method on a cluster that is cut from it, and so isn't independent of that hybrid's."}, {"for": ["at neighbouring atoms of two dimers in one row (Si–H and Ge–H)"], "about": "Plane-wave PAW DFT on slabs in the DFT code, with no zero-point terms. A learned potential proposed the structures, r²SCAN+rVV10 converged them, and any other method is a single point on those. This sort of step missed our check against measurements. Against 6 measured barriers to the desorption of H₂ from Si, Ge and diamond, and of HCl and HBr from Ge, with zero-point terms added and the lowest of our mechanisms for each, r²SCAN+rVV10 was off by 0.33 eV on average (15% of their mean size), and too high in 4. On the same structures the error was 0.34 eV (15%) in HSE06-D3(BJ), 0.43 eV (19%) in rev-vdW-DF2, 0.49 eV (21%) in RPBE. Of 8 differences over 0.3 eV between those cases, r²SCAN+rVV10 had the right sign in 8, and was off by 0.63 eV (39%) on average. Most of the references rest on desorption peaks with an assumed prefactor, and are uncertain by about 15%. The largest misses, on diamond, are each for one mechanism. RPBE has no dispersion term, so can put a state that dispersion binds, as it does a large adsorbed molecule, far too high. The methods' agreement is therefore also counted without it."}], "members": [{"member": "at facing atoms of two dimer rows (Si–H and Ge–H)", "note": "Its own record lists a doubt.", "r²SCAN+rVV10": 2.06, "HSE06-D3(BJ)": 2.09, "rev-vdW-DF2": 1.97, "RPBE": 1.81}, {"member": "at neighbouring atoms of two dimers in one row (Si–H and Ge–H)", "r²SCAN+rVV10": 2.01, "HSE06-D3(BJ)": 2.05, "rev-vdW-DF2": 1.89, "RPBE": 1.74}, {"member": "at the two atoms of one dimer (Si–H and Ge–H)", "note": "Its own record lists a doubt.", "r²SCAN+rVV10": 1.84, "CCSD(T) on a cluster": 1.92, "HSE06-D3(BJ)": 1.83, "rev-vdW-DF2": 1.52, "RPBE": 1.39, "ωB97M-V": 2.0}, {"member": "with both atoms from the first of two neighbouring top atoms that aren't dimerised (SiH–H and GeH–H)", "note": "Its own record lists a doubt.", "r²SCAN+rVV10": 1.62, "CCSD(T) on a cluster": 1.84, "HSE06-D3(BJ)": 1.63, "rev-vdW-DF2": 1.38, "RPBE": 1.2, "ωB97M-V": 1.82}, {"member": "with one atom from each of two neighbouring top atoms that aren't dimerised (SiH–H and GeH–H)", "r²SCAN+rVV10": 0.06, "CCSD(T) on a cluster": 0.12, "HSE06-D3(BJ)": 0.09, "rev-vdW-DF2": 0.01, "RPBE": -0.23, "ωB97M-V": 0.17}], "agreement": {"margin": 0.03, "all methods but RPBE and CCSD(T) on a cluster": {"on_each_member's_sign": {"agree": 4, "disagree": 0, "too_close_to_tell": 1}, "on_each_pair's_order": {"agree": 10, "disagree": 0}}, "all methods": {"on_each_member's_sign": {"agree": 4, "disagree": 1}, "on_each_pair's_order": {"agree": 10, "disagree": 0}}, "HSE06-D3(BJ) against r²SCAN+rVV10": {"on_each_member's_sign": {"agree": 5, "disagree": 0}, "on_each_pair's_order": {"agree": 10, "disagree": 0}, "mean_difference": 0.02, "mean_absolute_difference_as_percent_of_the_mean_size": 1.6, "mean_absolute_difference_in_changes_between_members_as_percent_of_their_mean_size": 2.7}, "rev-vdW-DF2 against r²SCAN+rVV10": {"on_each_member's_sign": {"agree": 4, "disagree": 0, "too_close_to_tell": 1}, "on_each_pair's_order": {"agree": 10, "disagree": 0}, "mean_difference": -0.164, "mean_absolute_difference_as_percent_of_the_mean_size": 10.8, "mean_absolute_difference_in_changes_between_members_as_percent_of_their_mean_size": 15.7}, "ωB97M-V against r²SCAN+rVV10": {"on_each_member's_sign": {"agree": 3, "disagree": 0}, "on_each_pair's_order": {"agree": 3, "disagree": 0}, "mean_difference": 0.157, "mean_absolute_difference_as_percent_of_the_mean_size": 13.4, "mean_absolute_difference_in_changes_between_members_as_percent_of_their_mean_size": 5.1}, "RPBE against r²SCAN+rVV10": {"on_each_member's_sign": {"agree": 4, "disagree": 1}, "on_each_pair's_order": {"agree": 10, "disagree": 0}, "mean_difference": -0.336, "mean_absolute_difference_as_percent_of_the_mean_size": 22.1, "mean_absolute_difference_in_changes_between_members_as_percent_of_their_mean_size": 12.5}, "CCSD(T) on a cluster against r²SCAN+rVV10": {"on_each_member's_sign": {"agree": 3, "disagree": 0}, "on_each_pair's_order": {"agree": 3, "disagree": 0}, "mean_difference": 0.12, "mean_absolute_difference_as_percent_of_the_mean_size": 10.2, "mean_absolute_difference_in_changes_between_members_as_percent_of_their_mean_size": 9.0}}}]}